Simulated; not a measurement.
{"formula": "GeO2", "space_group": "P3_121", "property": "a dopant's or impurity's charge states, levels and formation energy", "of": {"defect": "As on Ge's site"}, "series": ["Guests on Ge's site in GeO2 (P3_121)", "As on Ge's site in different crystals"], "results": {"r²SCAN": {"method": {"name": "r²SCAN supercell at one k-point, searched from several starting structures in PBEsol, corrected for its size, and set against HSE06's band edges, with the energies of the states that are stable or nearly so from a larger supercell of 162 atoms", "program": "VASP 6.6.1 for the supercells and the alignment of the band edges, and our DFT code for the host's permittivities, gap in HSE06 and competing phases, with our own scripts for the search, the relaxations and the size correction", "known_error": "As it's run here, 16 levels of single donors were 0.12 eV from measured ones on average, or 39% of their mean depth. It gave no value for 4 more, which may be the harder ones. The tests of the method as it's run here weren't blind: the calculation, and our rules for which values count, were refined after results on those cases had been seen, though nothing was fitted to them. With earlier builds and no larger supercell, a blind test missed our pass mark on 20 donors, whose depths were 0.15 eV from measured ones on average (75% of the mean depth). Formation energies were checked only for 8 interstitial 3d metals in Si, and were 0.43 eV (16%) from measured ones on average, and mostly too low.", "formation_energies": "They are VASP's, all raised by 0.13 eV, which is our DFT code's difference from it on single points at a charge of +1, each with its own elements. That is because VASP's PAW files here are lighter. At a charge of −1 the shifted energy still lies about 0.12 eV below our DFT code's."}, "values": {"host_band_gap_in_HSE06_eV": 5.49, "stable_charges": [1, -1], "transition_levels": [{"charges": "+1/-1", "above_valence_band_eV": 4.17, "below_conduction_band_eV": 1.31}], "formation_energy_with_fermi_level_at_valence_band_top_eV": {"+1": -2.94, "0": 1.55, "-1": 5.41}, "formation_energy_with_fermi_level_in_mid_gap_eV": -0.2, "growth_for_these_energies": {"favours_the_defect": "most", "chemical_potentials_from_elements_at_0_K_eV": {"As": -1.32, "Ge": -2.83}, "in_equilibrium_with": ["solid As₂O₃ from the Materials Project", "solid GeAs₂O₇ (structure by analogy)"]}, "capture_of_a_carrier": {"charge_before": -1, "captures": "hole", "zero_phonon_line_eV": 3.85, "relaxation_energy_eV": 2.2, "mean_phonon_energy_meV": null, "huang_rhys_factor": null, "emission_peak_if_radiative_eV": 1.66, "emission_width_at_300_K_eV": null}}, "bader_charges": {"method": "Bader's partition of r²SCAN's density in our DFT code, on VASP's structures and spins, in units of e. They are usually much smaller than formal charges.", "by_the_cell's_charge": {"+1": {"guest": 2.91, "atom_that_it_replaces": 2.53, "nearest_neighbours": [{"element": "O", "count": 4, "mean_charge": -1.21, "in_the_perfect_crystal": -1.27}]}, "−1": {"guest": 1.91, "atom_that_it_replaces": 2.53, "nearest_neighbours": [{"element": "O", "count": 3, "mean_charge": -1.25, "in_the_perfect_crystal": -1.27}]}}}, "second_code": {"method": "Our DFT code repeated the stable states in r²SCAN as single points on VASP's structures and spins, with its own PAW files and its own energies of the elements. It then searched each for a lower electronic state, with the spin free and the atoms held. The structures, the band edges, any change in a larger supercell and any hydrogen-like estimate are taken from the first calculation, so those aren't checked.", "levels_above_valence_band": {"(+1/−1)": {"VASP_eV": 4.17, "dft_eV": 4.23, "difference_as_percent_of_the_gap": 1.1}}, "formation_energy_from_the_elements_in_mid_gap": {"VASP_eV": 1.18, "dft_eV": 1.31, "difference_as_percent": 11.0}, "search_by_charge": {"+1": "It found no state more than 0.05 eV lower.", "−1": "It found no state more than 0.05 eV lower."}}, "g0w0": {"method": "Our DFT code ran G₀W₀ from r²SCAN, without spin–orbit coupling, on the host's own cell, with a k-mesh of 3×3×3, and on the defect's closed shells, with the supercell's 72 sites and one k-point. A closed shell's quasiparticle gives the level with the atoms held, and our own code corrects that for the cell's size, taking its charge as a point. VASP's energy of the relaxation that follows is added where an electron leaves, and subtracted where one arrives. A level that takes several electrons at once is the mean of its steps. These levels weren't converged in the cell's size or checked against measurements, and a d or f level can depend strongly on the functional from which G₀W₀ starts.", "host's_gap_eV": 6.73, "levels": {"(+1/−1)": {"r²SCAN's_level_as_percent_of_HSE06's_gap": 76, "G₀W₀'s_level_above_its_valence_band_eV": 4.89, "as_percent_of_its_gap": 73, "steps": [{"from_charge": 1, "to_charge": 0, "G₀W₀'s_level_with_the_atoms_held_eV": 6.25, "r²SCAN's_relaxation_energy_eV": 0.64, "change_in_a_larger_supercell_eV": -0.02}, {"from_charge": -1, "to_charge": 0, "G₀W₀'s_level_with_the_atoms_held_eV": 1.88, "r²SCAN's_relaxation_energy_eV": 2.19, "change_in_a_larger_supercell_eV": 0.12}]}}}}, "HSE06": {"method": {"name": "HSE06 supercell at one k-point, with the atoms relaxed from where r²SCAN left them after a search in PBEsol, and corrected for its size, with r²SCAN's changes of energy in a larger supercell of 162 atoms", "program": "Our DFT code, after the semilocal runs in VASP 6.6.1, with our own scripts for the search, the relaxations and the size correction", "known_error": "As it's run here, 19 levels of single donors were 0.10 eV from measured ones on average, or 32% of their mean depth. It gave no value for 1 more, which may be the harder ones. The tests of the method as it's run here weren't blind: the calculation, and our rules for which values count, were refined after results on those cases had been seen, though nothing was fitted to them. With an earlier build of VASP, no larger supercell and the atoms held, a blind test missed our pass mark on 20 donors, whose depths were 0.13 eV from measured ones on average (59% of the mean depth)."}, "values": {"host_band_gap_eV": 5.59, "stable_charges": [1, -1], "transition_levels": [{"charges": "+1/-1", "above_valence_band_eV": 4.38, "below_conduction_band_eV": 1.21}]}}, "DD-RSH-CAM": {"method": {"name": "DD-RSH-CAM supercell at one k-point, with the atoms relaxed from where r²SCAN left them after a search in PBEsol, and corrected for its size, with r²SCAN's changes of energy in a larger supercell of 162 atoms", "program": "Our DFT code, after the semilocal runs in VASP 6.6.1, with our own scripts for the search, the relaxations and the size correction", "known_error": "As it's run here, 20 levels of single donors were 0.15 eV from measured ones on average, or 50% of their mean depth, and mostly too deep. The tests of the method as it's run here weren't blind: the calculation, and our rules for which values count, were refined after results on those cases had been seen, though nothing was fitted to them. With an earlier build of VASP, no larger supercell and the atoms held, a blind test missed our pass mark on 17 donors, whose depths were 0.19 eV from measured ones on average (79% of the mean depth)."}, "values": {"host_band_gap_eV": 8.38, "stable_charges": [1, -1], "transition_levels": [{"charges": "+1/-1", "above_valence_band_eV": 6.37, "below_conduction_band_eV": 2.01}]}}}, "formation_energy_from_the_elements_in_mid_gap": {"about": "The guest comes from its element at 0 K, and any atom that it replaces returns to its own, so no compound limits their chemical potentials. The Fermi level is in the middle of HSE06's gap, and each method has its own lowest charge there. The elements have r²SCAN's structures and magnetic orders in each method, but for weak moments and moves worth under 0.05 eV, and any change that r²SCAN found in a larger supercell is added in each. Unless it's noted otherwise, the r²SCAN and rev-vdW-DF2 values are VASP's, shifted by our DFT code's difference from it on single points in r²SCAN. The HSE06 value comes from the same code and supercells as its levels, with no dispersion forces. The rev-vdW-DF2 value comes from single points in VASP on r²SCAN's structures and spins, at each charge within 0.5 eV of the lowest in r²SCAN. HSE06's and rev-vdW-DF2's formation energies haven't been checked against measurements.", "r²SCAN": {"program": "VASP, shifted towards our DFT code", "charge": 1, "energy_eV": 1.31}, "HSE06": {"program": "our DFT code", "charge": 1, "energy_eV": 1.26, "by_charge_with_fermi_level_at_valence_band_top_eV": {"+1": -1.53, "−1": 7.22}}, "rev-vdW-DF2": {"program": "VASP, shifted towards our DFT code", "charge": 1, "energy_eV": 1.19}, "agreement": {"on_the_sign": "they agree", "spread_eV": 0.12, "spread_as_percent_of_the_mean_size": 10}}, "explaining_quantities": {"about": "These are for the first supercell, and the charges that came out stable, except those whose energy is only an estimate. Each functional relaxes from the last one's structure, and stops once it's predicted to gain under 8 meV more (16 in r²SCAN, after its first step), so distances may be a few hundredths of an Å off its own minimum, or still the last one's. One k-point can split bonds that should be equal, by as much as 6% for a soft centre in a narrow gap, and so a splitting of that size doesn't show a real distortion. A guest's move off its site may be false too. Orbitals are Kohn–Sham ones at the supercell's one k-point, which misses the band edges, and count from that functional's own valence-band top with no correction for the cell's charge, so they aren't transition levels. The nearest atoms needn't all be bonded.", "host_band_edges_on_r²SCAN's_structure_with_the_mean_potentials_aligned": {"r²SCAN": {"valence_band_top_eV": 0.0, "conduction_band_bottom_eV": 4.24}, "HSE06": {"valence_band_top_eV": -0.88, "conduction_band_bottom_eV": 4.61}}, "host_static_permittivity_in_r²SCAN_principal_values": [5.9, 5.9, 6.0], "r²SCAN": {"moments_and_shares": "within VASP's atomic spheres", "nearest_atoms_of_the_replaced_atom_Å": {"O": [1.76, 1.76, 1.77, 1.77]}, "by_charge": {"+1": {"no_atom_moved_in_this_functional": true, "nearest_atoms_Å": {"O": [1.7, 1.7, 1.71, 1.71]}, "guest_off_its_site_Å": 0.05, "largest_move_of_a_host_atom_Å": 0.11, "the_cell's_moment_μB": 0, "highest_filled_orbital": {"eV": 0.01, "percent_on_the_guest": 0}, "lowest_empty_orbital": {"eV": 4.22, "percent_on_the_guest": 10}}, "-1": {"nearest_atoms_Å": {"O": [1.78, 1.78, 1.82, 2.91]}, "guest_off_its_site_Å": 0.29, "largest_move_of_a_host_atom_Å": 1.45, "the_cell's_moment_μB": 0, "highest_filled_orbital": {"eV": 1.05, "percent_on_the_guest": 26}, "lowest_empty_orbital": {"eV": 4.58, "percent_on_the_guest": 1}}}}, "HSE06": {"moments_and_shares": "Hirshfeld's and Voronoi's, in our DFT code", "nearest_atoms_of_the_replaced_atom_Å": {"O": [1.74, 1.74, 1.74, 1.74]}, "by_charge": {"+1": {"nearest_atoms_Å": {"O": [1.67, 1.68, 1.68, 1.68]}, "guest_off_its_site_Å": 0.05, "largest_move_of_a_host_atom_Å": 0.1, "the_cell's_moment_μB": 0, "highest_filled_orbital": {"eV": -0.05, "percent_on_the_guest": 0}, "lowest_empty_orbital": {"eV": 5.81, "percent_on_the_guest": 8}}, "-1": {"nearest_atoms_Å": {"O": [1.77, 1.77, 1.81, 2.97]}, "guest_off_its_site_Å": 0.26, "largest_move_of_a_host_atom_Å": 1.51, "the_cell's_moment_μB": 0, "highest_filled_orbital": {"eV": 1.36, "percent_on_the_guest": 33}, "lowest_empty_orbital": {"eV": 6.14, "percent_on_the_guest": 1}}}}, "DD-RSH-CAM": {"moments_and_shares": "Hirshfeld's and Voronoi's, in our DFT code", "nearest_atoms_of_the_replaced_atom_Å": {"O": [1.71, 1.71, 1.72, 1.72]}, "by_charge": {"+1": {"nearest_atoms_Å": {"O": [1.65, 1.65, 1.65, 1.65]}, "guest_off_its_site_Å": 0.05, "largest_move_of_a_host_atom_Å": 0.11, "the_cell's_moment_μB": 0, "highest_filled_orbital": {"eV": -0.07, "percent_on_the_guest": 0}, "lowest_empty_orbital": {"eV": 8.67, "percent_on_the_guest": 5}}, "-1": {"nearest_atoms_Å": {"O": [1.74, 1.74, 1.77, 2.99]}, "guest_off_its_site_Å": 0.24, "largest_move_of_a_host_atom_Å": 1.55, "the_cell's_moment_μB": 0, "highest_filled_orbital": {"eV": 2.11, "percent_on_the_guest": 43}, "lowest_empty_orbital": {"eV": 8.99, "percent_on_the_guest": 1}}}}}, "structure": {"host": {"relaxed_in": "r²SCAN", "relaxed_by": "our DFT code", "cell": {"a": 4.988, "c": 5.674}, "sites": [["Ge", "3a", 0.4511, 0, "1/3"], ["O", "6c", 0.093, 0.6968, 0.4232]], "starting_structure": "a measured one from the Crystallography Open Database"}, "defect_in_r²SCAN": {"supercell_vectors_Å": [[-4.988, -8.639, 0.0], [-9.975, 0.0, 0.0], [0.0, 0.0, -11.349]], "the_16_nearest_atoms_from_the_guest_by_charge_Å": {"+1": [["O", -1.0, -1.28, 0.5], ["O", -1.02, 1.26, -0.5], ["O", 0.98, -0.4, -1.34], ["O", 0.96, 0.41, 1.35], ["Ge", 1.62, -2.0, -1.89], ["Ge", 1.61, 2.02, 1.9], ["Ge", -0.88, 2.4, -1.94], ["Ge", -0.87, -2.4, 1.94], ["O", 1.4, -3.03, -0.48], ["O", 1.4, 3.03, 0.48], ["O", -1.72, -1.67, -2.38], ["O", -1.72, 1.69, 2.37], ["O", 0.8, 2.58, -2.37], ["O", 0.8, -2.59, 2.39], ["O", -1.74, -1.64, 3.26], ["O", -1.74, 1.65, -3.27]], "-1": [["O", 1.14, 0.52, 1.26], ["O", -0.67, 1.58, -0.48], ["O", 1.18, -0.14, -1.37], ["O", -1.43, -2.46, 0.65], ["O", -1.46, -1.54, -2.28], ["Ge", 1.88, -1.68, -1.89], ["Ge", -0.56, 2.58, -1.92], ["Ge", 1.83, 2.05, 1.78], ["O", 1.75, -2.77, -0.51], ["O", -1.48, 1.84, 2.4], ["O", 0.96, -2.54, 2.41], ["O", 1.75, 3.22, 0.46], ["Ge", -0.77, -2.86, 2.24], ["O", 1.09, 2.85, -2.45], ["O", -3.71, -0.26, -1.34], ["O", -1.41, 1.85, -3.29]]}}}, "notes": {"on all the methods": ["Charges from +1 to −1 were calculated, in a supercell of 72 atoms whose images lie 10.0 Å apart. There, at one mean-value k-point, away from Γ, VASP relaxed 35 defect structures with PBEsol, and then, with r²SCAN, the best at each charge that the defect held. A relaxation stops, often at its first step in the second functional, once it is predicted to gain under 4 meV more in the first or 8 meV in the second (16 after its first step), and that gain is counted. One that runs out of steps may have up to 50 meV left. The size correction (after Kumagai and Oba) uses a static permittivity of 5.9 to 6.0 by axis. Of the structures in PBEsol, 20 began from random distortions, at charges of +1, 0 and −1. Where PBEsol left other forms near the best there, the lowest few were relaxed in r²SCAN too. Last, three in PBEsol began from the best structure of a nearby charge. That stage found no clearly lower state that is counted. Since the first supercell's size can decide between close structures, one more of them, at a charge of −1, was relaxed in r²SCAN in a larger one too. No clearly lower state came of that.", "Only the nearest neighbours are listed, so longer bonds may be left out.", "Every value leaves out spin–orbit coupling, which in r²SCAN hardly changes the host's gap.", "The host was relaxed with its symmetry kept. On a coarser k-mesh that both codes took, VASP's gap with the supercell's PAW files differs from our DFT code's in HSE06 by −0.032 eV (−0.6%), and in DD-RSH-CAM by −0.039 eV (−0.5%).", "DD-RSH-CAM's share of exact exchange comes from the electronic permittivity in r²SCAN, and wasn't made self-consistent. Fitted to the screening in the random-phase approximation on r²SCAN's bands, its inverse range is 1.37 Å⁻¹.", "The search can still miss a lower structure. In 91 settled defects of a random sample, twelve further random starting structures at each charge that they held lowered the least energy at some Fermi level by over 0.1 eV in 11, in r²SCAN's first supercell. The median of those falls was 0.4 eV (17% of the gap), and the largest 1.9 eV. Counting unstable charges too, 27 of 424 states fell by over 0.1 eV. This record's values include no such further random structures.", "To scale any error here, 0.1 eV is 1.8% of this crystal's gap in HSE06. The tests and other runs of ours that the methods' notes cite mostly used earlier builds of the programs."], "on r²SCAN": ["Aligned by the mean electrostatic potential, HSE06's valence-band top lies 0.88 eV below r²SCAN's, and its conduction-band bottom 0.37 eV above r²SCAN's, whose gap is 4.24 eV with the supercell's settings. Unless it is said below, a deep level stays put while those edges move, so its depth changes by that edge's shift.", "With r²SCAN, VASP also relaxed the states that are stable or nearly so in a larger supercell, of 162 atoms whose images lie 14.3 Å apart, and corrected them likewise. That changed their energies by 0.00 eV at +1, −0.02 eV at 0 and +0.10 eV at −1. The results include those changes, while the structures and the relaxation that follows a capture are the first cell's. Any other charge takes the change of the nearest one that was repeated. Counting from the valence-band top, the first cell alone gave (+1/−1) at 4.12 eV.", "The level (+1/−1) takes more than one electron at once (negative U), and there the charge 0 lies 0.32 eV higher.", "At a charge of +1, it has 4 O at 1.70 Å, where Ge had 4 O at 1.75 Å. At a charge of −1, it has 3 O at 1.78 to 1.82 Å, where Ge had 4 O at 1.75 Å (of which 1 O is now 2.91 Å away), and lies 0.3 Å off the site, and one O atom has moved 1.5 Å away from the defect's site.", "At a charge of −1 the defect can capture a hole from the valence-band top, which frees 3.85 eV. The atoms then move, by 11.3 amu^½ Å in mass-weighted distance, and give 2.20 eV to phonons, so the emission peaks at 1.66 eV. Of that relaxation, 0.27 eV is the correction for the cell's size, mostly for the ions' polarisation beyond it. The motion and its forces are only those within the cell. The two states' parabolas cross 0.31 eV up, which is the classical barrier to capture without light. Any error in HSE06's gap passes into these energies. This capture is at the level (0/−1), 3.85 eV above the valence-band top and 1.63 eV below the conduction-band bottom. That isn't among the levels above, since the state at a charge of 0 misses being stable by 0.32 eV where it comes nearest. In that state, with one unpaired electron and 80% of the atoms' spin on two O and one As, it has 4 O at 1.76 to 1.90 Å, where Ge had 4 O at 1.75 Å. With the atoms held, the captured hole's level lies near its band as the supercell's own run has that, which needn't be at the edge from which these energies count. So it may be mixed with that band's states, which would weaken the forces, and the phonons' energy, the Huang–Rhys factor and any emission's width aren't settled. The hole is taken from its band's edge, though by this method it first traps itself in this crystal, by 0.81 eV, which would lower the zero-phonon line by as much. In our tests of an earlier version of this method in GaN, emission peaks were 0.15 to 0.9 eV too low, or 4 to 26% of its gap.", "O₂ is taken as no richer than at 1000 K and 1 bar, and all else is at 0 K. With the Fermi level less than 2.94 eV above the valence-band top, or less than 0.08 eV below the conduction-band bottom, its energy is below zero, so it would form until it had pushed the Fermi level back.", "HSE06 often makes so wide a gap too narrow, by a few tenths of an eV or, in the widest, by over 2 eV, so levels may lie further from one edge or both than is given, and one just inside the true gap may be missed. The edges' error also passes into the formation energies of charged states, and of those with a shallow or localised carrier.", "The chemical potentials rest on energies at 0 K in r²SCAN, by our DFT code, of the elements, the host and any competing phases, each relaxed within its symmetry and searched for lower magnetic states in small cells. Those phases were picked from lists of known and predicted crystals by earlier calculations and learned potentials' estimates, so one may have been missed. Unmeasured cells that seem to be only the host with a little of the guest weren't counted.", "The potentials depend on a compound of which our lists have no measured structure. If it isn't really so stable, the defect would usually cost less."], "on HSE06": ["Our DFT code then relaxed the perfect cell and three of the defect's structures in HSE06, on the same lattice. The perfect cell's atoms moved by up to 0.06 Å, which gained 0.86 eV, and the defect's structures were given the same moves beforehand. The valence-band top and the gap of 5.58 eV are HSE06's by our DFT code for the crystal's own cell, whose atoms were relaxed likewise, but on a k-mesh and with its symmetry kept. That widened the gap by 0.10 eV.", "At each structure's end our DFT code searched for a lower electronic state, with the net spin free. The atoms were held in that search, so it can miss a state that is lower only once they have moved. For the states that count it found none more than 0.03 eV lower.", "With r²SCAN, VASP also relaxed the states that are stable or nearly so in a larger supercell, of 162 atoms whose images lie 14.3 Å apart, and corrected them likewise. That changed their energies by 0.00 eV at +1, −0.02 eV at 0 and +0.10 eV at −1. HSE06 wasn't run in that cell, and its energies at those charges are given the same changes. Any other charge takes the change of the nearest one that was repeated.", "As the Fermi level rises through the gap, the defect's charge goes from +1 to −1. (+1/−1) lies 4.38 eV above the valence-band top and 1.21 eV below the conduction-band bottom. It takes more than one electron at once (negative U), and there the charge 0 lies 0.36 eV higher.", "Counting from the valence-band top, the study from r²SCAN's energies, in HSE06's gap of 5.49 eV on r²SCAN's structure, has (+1/−1) at 4.17 eV.", "At a charge of +1, it has 4 O at 1.68 Å, where Ge had 4 O at 1.72 Å. At a charge of −1, it has 3 O at 1.77 to 1.81 Å, where Ge had 4 O at 1.72 Å (of which 1 O is now 2.97 Å away), and lies 0.3 Å off the site, and one O atom has moved 1.5 Å away from the defect's site.", "The defect's own relaxation in HSE06 gained 0.01 eV at +1, 0.04 eV at 0 and 0.12 eV at −1.", "The following capture's numbers are only for information, and aren't settled, since one of its two states isn't counted as stable. At a charge of −1 the defect can capture a hole from the valence-band top, which frees 4.02 eV. The atoms then rearrange, by 11.4 amu^½ Å in mass-weighted distance, and give 2.70 eV to phonons, so the emission peaks at 1.32 eV. Of that relaxation, 0.29 eV is the correction for the cell's size, mostly for the ions' polarisation beyond it. The motion and its forces are only those within the cell. An atom moves by 1.5 Å or more, even to the nearest copy of the final structure. Any error in HSE06's gap passes into these energies. So this capture's relaxation may include a step from one well to another, which one pair of parabolas doesn't describe, and no phonon energy, Huang–Rhys factor, barrier or width is given. This capture is at the level (0/−1), 4.02 eV above the valence-band top and 1.57 eV below the conduction-band bottom. That isn't among the levels above, since the state at a charge of 0 misses being stable by 0.36 eV where it comes nearest. In that state, with one unpaired electron and 81% of the atoms' spin on one As and two O, it has 4 O at 1.74 to 1.88 Å, where Ge had 4 O at 1.72 Å.", "HSE06 often makes so wide a gap too narrow, by a few tenths of an eV or, in the widest, by over 2 eV, so levels may lie further from one edge or both than is given, and one just inside the true gap may be missed."], "on DD-RSH-CAM": ["Our DFT code then relaxed the perfect cell and three of the defect's structures in DD-RSH-CAM, on the same lattice. The perfect cell's atoms moved by up to 0.12 Å, which gained 3.44 eV, and the defect's structures were given the same moves beforehand. The valence-band top and the gap of 8.38 eV are DD-RSH-CAM's by our DFT code for the crystal's own cell, whose atoms were relaxed likewise, but on a k-mesh and with its symmetry kept. That widened the gap by 0.43 eV. DD-RSH-CAM's share of exact exchange falls from 100% at short range to 34% at long range, which is the inverse of the crystal's electronic permittivity, and is half way between at 0.3 Å.", "At each structure's end our DFT code searched for a lower electronic state, with the net spin free. The atoms were held in that search, so it can miss a state that is lower only once they have moved. For the states that count it found none more than 0.03 eV lower.", "With r²SCAN, VASP also relaxed the states that are stable or nearly so in a larger supercell, of 162 atoms whose images lie 14.3 Å apart, and corrected them likewise. That changed their energies by 0.00 eV at +1, −0.02 eV at 0 and +0.10 eV at −1. DD-RSH-CAM wasn't run in that cell, and its energies at those charges are given the same changes. Any other charge takes the change of the nearest one that was repeated.", "As the Fermi level rises through the gap, the defect's charge goes from +1 to −1. (+1/−1) lies 6.37 eV above the valence-band top and 2.01 eV below the conduction-band bottom. It takes more than one electron at once (negative U), and there the charge 0 lies 0.41 eV higher.", "Counting from the valence-band top, the study from r²SCAN's energies, in HSE06's gap of 5.5 eV, has (+1/−1) at 4.17 eV. That puts (+1/−1) 1.31 eV below HSE06's conduction-band bottom.", "At a charge of +1, it has 4 O at 1.65 Å, where Ge had 4 O at 1.70 Å. At a charge of −1, it has 3 O at 1.74 to 1.77 Å, where Ge had 4 O at 1.70 Å (of which 1 O is now 2.99 Å away), and one O atom has moved 1.5 Å away from the defect's site.", "The defect's own relaxation in DD-RSH-CAM gained 0.02 eV at +1, 0.11 eV at 0 and 0.43 eV at −1.", "The following capture's numbers are only for information, and aren't settled, since one of its two states isn't counted as stable. At a charge of −1 the defect can capture a hole from the valence-band top, which frees 5.96 eV. The atoms then rearrange, by 11.9 amu^½ Å in mass-weighted distance, and give 3.17 eV to phonons, so the emission peaks at 2.79 eV. Of that relaxation, 0.33 eV is the correction for the cell's size, mostly for the ions' polarisation beyond it. The motion and its forces are only those within the cell. An atom moves by 1.5 Å or more, even to the nearest copy of the final structure. Any error in DD-RSH-CAM's gap passes into these energies. So this capture's relaxation may include a step from one well to another, which one pair of parabolas doesn't describe, and no phonon energy, Huang–Rhys factor, barrier or width is given. This capture is at the level (0/−1), 5.96 eV above the valence-band top and 2.42 eV below the conduction-band bottom. That isn't among the levels above, since the state at a charge of 0 misses being stable by 0.41 eV where it comes nearest. In that state, with one unpaired electron and 87% of the atoms' spin on one As and two O, it has 4 O at 1.71 to 1.85 Å, where Ge had 4 O at 1.70 Å, and lies 0.3 Å off the site.", "In our tests on oxides of Zn, Cd or main-group metals, DD-RSH-CAM's gap was usually wider than the measured one, in nine of them by 0.7 eV on average. So this gap may be too wide, and levels may lie nearer one edge or both than is given."]}, "run_times": ["HSE06 single point, with a search for lower states, in our DFT code, 2 runs (72 atoms): 205 to 380 s each on 8 vCPUs (AMD EPYC).", "HSE06 relaxation, with a search for lower states, in our DFT code, 5 runs (72 atoms): 194 to 897 s each on 8 vCPUs (AMD EPYC, Intel Xeon).", "HSE06 band edges of the host in our DFT code (9 atoms): 13 s on 16 vCPUs (AMD EPYC).", "HSE06 relaxation of the host's own cell in our DFT code (9 atoms): 27 s on 8 vCPUs (AMD EPYC).", "HSE06 band edges of the host in our DFT code (9 atoms): 71 s on 8 vCPUs (Intel Xeon).", "DD-RSH-CAM single point, with a search for lower states, in our DFT code, 2 runs (72 atoms): 363 to 823 s each on 8 vCPUs (AMD EPYC).", "DD-RSH-CAM relaxation, with a search for lower states, in our DFT code, 5 runs (72 atoms): 320 to 1,513 s each on 8 vCPUs (AMD EPYC, Intel Xeon).", "DD-RSH-CAM band edges of the host in our DFT code (9 atoms): 24 s on 16 vCPUs (AMD EPYC).", "DD-RSH-CAM relaxation of the host's own cell in our DFT code (9 atoms): 123 s on 8 vCPUs (Intel Xeon).", "DD-RSH-CAM band edges of the host in our DFT code (9 atoms): 52 s on 8 vCPUs (Intel Xeon).", "HSE06 single point of a reference in our DFT code, 2 runs (2 atoms): 20 to 57 s each on 8 vCPUs (AMD EPYC).", "r²SCAN single point, with a search for lower states, in our DFT code, 3 runs (72 atoms): 39 to 76 s each on 8 vCPUs (AMD EPYC, Intel Xeon).", "r²SCAN single point of a reference in our DFT code, 2 runs (2 atoms): 4 to 6 s each on 8 vCPUs (AMD EPYC).", "G₀W₀ of the host in our DFT code (9 atoms): 6 s on 16 vCPUs (AMD EPYC).", "G₀W₀ of a doped supercell in our DFT code, 2 runs (72 atoms): 337 to 580 s each on 16 vCPUs (Intel Xeon)."]}